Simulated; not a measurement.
{"formula": "LaVNiP2", "space_group": "I-4m2", "property": "optical response and colour of a metal", "method": {"name": "r²SCAN", "program": "dft", "known_error": "In our tests on 21 metals, its reflectance near 633 nm missed the measured one by 4 percentage points in the median, but by 19 to 28 in copper, TiN and AuAl₂, and in an earlier test by 38 in VN."}, "notes": ["The spectrum is that of independent particles, without local fields or spin–orbit coupling. The free electrons' damping isn't calculated, but taken as 0.1 eV. The transitions between bands are smeared by 0.1 eV, and their lifetimes, which would smooth peaks and dips, are left out.", "A reflectance is a flat surface's at normal incidence, and the colour is that of its mirror reflection in daylight. They and ε are means over polarisations. The film is free-standing and has that mean ε, and the sunlight is AM1.5G. The sphere is far smaller than the wavelength, and a value for a range is a mean over photon energy.", "These are the figures of the magnetic order that is given, and can change much with that order. The plasma energy and colour can be far off if the moments are false. r²SCAN misplaces the f levels of La, so the transitions from or to them are unreliable.", "The lowest plasmon is taken as the first energy at which ε₁ rises through zero with an ε₂ under 2, or under 5 if that zero is sharp. The strongest peak of energy loss can lie far higher. Over 8 eV ε₁ often grazes zero, so the plasmon can be many eV wide, and another zero could have counted. Its energy hasn't been tested against measurement.", "The remaining notes are on the crystal's structure and ground state.", "r²SCAN can give a metal moments that are too large, or that the real one lacks, and can choose the wrong order."], "structure": {"cell": {"a": 3.852, "c": 11.727}, "sites": [["La", "2a", 0, 0, 0], ["V", "2c", 0, 0.5, 0.25], ["Ni", "2d", 0, 0.5, 0.75], ["P", "4e", 0, 0, 0.3592]], "relaxed_in": "r²SCAN", "starting_structure": "a calculated one from the Alexandria database"}, "values": {"unscreened_plasma_energy_of_free_electrons_eV": 1.84, "least_unscreened_plasma_energy_over_polarisations_eV": 1.73, "polarisation_of_plasmon_and_onset": "none, as they are those of the mean ε", "lowest_plasmon_eV": 16.13, "interband_onset_eV": null, "reflectance_percent": {"450 nm": 46, "550 nm": 45, "633 nm": 50, "650 nm": 52}, "permittivity_at_633_nm": {"ε1": 2.1, "ε2": 18}, "interband_ε2": {"0.5 eV": 26, "0.75 eV": 21, "1 eV": 24, "1.25 eV": 23, "1.5 eV": 21, "2 eV": 17, "3 eV": 9.0, "5 eV": 9.5}, "colour_CIELAB": {"L*": 74, "a*": 3, "b*": 2, "C*": 4}, "sunlight_absorbed_by_an_opaque_piece_percent": 51, "daylight_through_a_10_nm_film_percent": 29, "width_of_hyperbolic_range_eV": 0.0, "absorption_of_a_small_sphere_in_water_um2_per_um3": {"400 to 700 nm": 17, "700 to 1350 nm": 4.4}, "mean_interband_ε2_from_800_to_2500_nm": 23}, "ground_state": {"method": "r²SCAN", "program": "dft", "energy_above_hull_meV_per_atom": 103, "magnetic_order": "ferromagnetic"}, "notes_on_the_results": {"notes": ["The free electrons' plasma energy is 1.84 eV (1.9 across c and 1.7 along c). The mean ε₁ first rises through zero at 0.26 eV, but with an ε₂ of 40 that is too damped to count as a plasmon. The lowest zero that is sharp, or has little loss, is the plasmon at 16.13 eV.", "Up to 8 eV, the mean ε₂ of the transitions between bands has a local peak of 11 at 4.5 eV. It is already over 1 at 0.3 eV, the lowest energy that is looked at, so no onset is given. A clear window, in which it stays under 1 just above the plasmon, is looked for only where the plasmon lies under 5 eV.", "At 633 nm, depending on the polarisation, it reflects 52% across c and 46% along c, a contrast of 6 points.", "The absorption of a small sphere of it in water has no strong, clear peak between 0.5 and 5 eV, but rises to 45 μm² per μm³ by 5 eV. The sphere's plasmon needs ε₁ near −3.5 and a small ε₂.", "From 5.23 eV to 6.78 eV, ε₁ is negative for one polarisation and positive for another, and that is the widest of several such stretches. But to count as hyperbolic it has to be larger in size than ε₂ in both, and no such range is 0.05 eV wide. Within that stretch it comes nearest at 6.61 eV, where ε is 1.6 + 7.7i across c and −1.1 + 5.5i along c."]}, "run_times": {"this_property": ["r²SCAN single point with independent-particle optics (5 atoms, 1,568 k-points, 784-point k-mesh for the optics, 77 bands, k·p interpolation between the k-points, spin-polarised): 2.4 min on 4 vCPUs (Intel Xeon)."]}}